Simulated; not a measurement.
{"formula": "TbTaO4", "space_group": "C2/c", "property": "orbital make-up of the electronic states", "method": {"name": "r²SCAN, with Löwdin's projections of the states", "program": "our DFT code", "known_error": "In our tests on 61 crystals, our DFT code and VASP agreed within 0.05 eV on a centre and 1 point on a share nine times in ten, but another choice of orbitals often changes a share by 10 to 60% of itself, and typically moves a centre by 0.1 eV, or by 0.3 for an early metal's d and 0.7 for a metal's p."}, "notes": ["Our DFT code projects the states on free atoms' orbitals, made orthogonal by Löwdin's method, and our own script averages over energy, so counts and shares are approximate.", "A shell's centre is the mean energy of the middle 80% of its filled states, over all its element's atoms, and its marks are the means around their 10% and 90% points. Its count includes its share of the bonds, so a formally empty shell has one too.", "What a shell has below the lowest energy that is counted, as in the 2s bands of N, O and F, is left out, so its count can be short.", "Energies are from the valence-band top, and states are counted down to −12 eV. A shell may have gaps between its marks, so its centre is a mean and needn't be a level. Weight in a distant band can pull a mark far out, and the centre too.", "The shares of the highest filled and the lowest empty state are means over any states that are degenerate with them. Those within 0.3 eV can differ, since a flatter band nearby can outweigh that state.", "The rest of the states lies in shells that aren't named, such as most elements' outer s, or in no orbital, as between the atoms. Most metals' empty p shells aren't projected on, so their neighbours' counts and shares take in part of that weight.", "The d shell of Tb is wide enough to take in part of the neighbours' states, so its weight in the filled states can be too high.", "These states are calculated without spin–orbit coupling, which would split Ta 5d.", "The remaining notes are on the crystal's structure and ground state.", "Tb is calculated as trivalent, with its 4f electrons held in the core, so their moment and levels are left out. Its PAW file is pslibrary's, regenerated with an added f projector that was set by agreement with VASP.", "Tb's filled 4f level can really lie above the anions' bands, and narrow the gap greatly.", "The gap in r²SCAN is usually too narrow, unless a real 4f level lies inside it.", "The ground state's values with spin–orbit coupling are our DFT code's without it, plus the changes that VASP finds in r²SCAN, since our DFT code can't add it with our PAW files that hold 4f electrons in the core."], "structure": {"cell": {"a": 7.01, "b": 10.995, "c": 5.07, "beta": 130.61}, "sites": [["Tb", "4e", 0, 0.1313, 0.25], ["Ta", "4e", 0, 0.6017, 0.25], ["O", "8f", 0.1564, 0.2905, 0.6602], ["O", "8f", 0.2421, 0.4686, 0.21]], "relaxed_in": "r²SCAN", "starting_structure": "a calculated one from the Materials Project"}, "values": {"filled_shells": {"Tb 5d": {"electrons_per_atom": 1.1, "centre_eV": -2.88, "lower_mark_eV": -4.4, "upper_mark_eV": -1.0}, "Ta 5d": {"electrons_per_atom": 2.4, "centre_eV": -3.43, "lower_mark_eV": -4.5, "upper_mark_eV": -1.7}, "O 2p": {"electrons_per_atom": 4.9, "centre_eV": -2.14, "lower_mark_eV": -4.2, "upper_mark_eV": -0.5}}, "shares_within_0.3_eV_of_the_valence_band_top_percent": {"O 2p": 96, "Tb 5d": 1, "Ta 5d": 1, "the rest": 2}, "shares_within_0.3_eV_of_the_conduction_band_bottom_percent": {"Ta 5d": 68, "O 2p": 15, "Tb 5d": 13, "the rest": 4}, "shares_of_the_highest_filled_state_percent": {"O 2p": 98, "Tb 5d": 1, "the rest": 2}, "shares_of_the_lowest_empty_state_percent": {"Ta 5d": 68, "Tb 5d": 21, "O 2p": 6, "the rest": 4}}, "ground_state": {"method": "r²SCAN", "program": "our DFT code", "energy_above_hull_meV_per_atom": 0, "magnetic_order_without_4f_moments": "none"}, "run_times": {"this_property": ["Our DFT code, r²SCAN single point with density of states (12 atoms, 6×6×6 k-mesh, 12×12×12 k-mesh for the density of states): 27 s on 16 vCPUs (AMD EPYC)."]}}